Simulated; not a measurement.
{"formula": "H6Si2O", "space_group": "P2_12_12_1", "property": "band gap", "method": {"name": "HSE06, without phonons or spin–orbit coupling, but for the values that name the coupling", "program": "dft", "known_error": "In our tests on crystals of molecules or rare-gas atoms, HSE06's gap was 2 to 4.6 eV narrower than our G₀W₀'s and 3.8 narrower than one measured band gap, though 0.3 above one edge of absorption."}, "notes": ["HSE06's band edges were sought on its k-mesh, at points where the ground state's bands lie at or near their edges, and where its own levels pointed to a narrower gap. So a place that symmetry doesn't fix is usually taken from those bands, and is only rough.", "Coordinates of k are in the reciprocal axes of the conventional cell."], "values": {"band_gap_eV": 6.63, "gap_type": "indirect", "valence_top_at": "Γ", "conduction_bottom_at": "near k = (0.22, 0, 0.33)", "least_direct_gap_eV": 6.76, "least_direct_gap_at": "near k = (0.15, 0, 0.33)", "band_gap_with_spin_orbit_eV": 6.62}, "structure": {"cell": {"a": 4.499, "b": 7.551, "c": 12.45}, "sites": [["H", "4a", 0.0911, 0.2103, 0.3429], ["H", "4a", 0.0382, 0.1542, 0.5611], ["H", "4a", 0.0594, -0.013, 0.963], ["H", "4a", -0.0019, 0.8466, 0.5082], ["H", "4a", 0.2109, 0.4004, 0.1907], ["H", "4a", 0.2846, 0.7718, 0.2919], ["Si", "4a", 0.0369, 0.2451, 0.2275], ["Si", "4a", 0.2054, 0.9874, 0.5449], ["O", "4a", 0.1463, 0.0692, 0.1601]], "relaxed_in": "r²SCAN+rVV10", "starting_structure": "a measured one from the Crystallography Open Database"}, "ground_state": {"method": "r²SCAN+rVV10", "program": "dft", "energy_above_hull_meV_per_atom": 53, "band_gap_eV": 5.7, "magnetic_order": "none"}, "notes_on_the_results": {"notes": ["The gap with spin–orbit coupling is HSE06's, less the 0.01 eV that the coupling takes from the gap in r²SCAN on this structure.", "The remaining notes are on the crystal's structure and ground state.", "Its volume ends 10% smaller than in the measured structure from which it began. The calculation leaves out thermal and zero-point expansion."]}, "run_times": {"this_property": ["HSE06 single point with band energies (36 atoms, 18 k-points, bands at 8 k-points): 15 s on 16 vCPUs (AMD EPYC).", "r²SCAN single point (36 atoms, 30 k-points): 15 s on 4 vCPUs (AMD EPYC).", "r²SCAN single point (36 atoms, 135 k-points): 7 s on 16 vCPUs (AMD EPYC).", "r²SCAN single point with band energies, 3 runs (36 atoms, 30 k-points): from 7 s (bands at 11 k-points) to 12 s (bands at 49 k-points) on 16 vCPUs (AMD EPYC), summing to 29 s.", "r²SCAN+SOC single point with band energies (36 atoms, 30 k-points, with a search for the band edges over many further k-points): 63 s on 16 vCPUs (AMD EPYC).", "Together these used 31 vCPU-minutes.", "Of these, the runs added for a study of the band edges with spin–orbit coupling (methods run: r²SCAN, r²SCAN+SOC) used 27 vCPU-minutes.", "A calculation may also rest on runs that weren't added for it."]}}